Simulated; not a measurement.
{"formula": "Ba3CaRe2N6", "space_group": "P-3m1", "property": "electric field gradients and quadrupole couplings", "method": {"name": "r²SCAN", "program": "dft", "known_error": "In our tests on 74 crystals, 83 quadrupole couplings of various elements lay typically 10% from the measured ones, and within 25% four times in five, though small ones can be far off."}, "notes": ["The gradients are for atoms at rest. Vzz is the tensor's principal value of largest size. A coupling is the size of eQVzz/h, for the isotope's tabulated quadrupole moment Q (Stone, IAEA, INDC(NDS)-0833, 2021). A site's number counts its element's sites in the structure's order. The gradients are calculated with harder PAW data than usual, which can change the gradients at elements other than Re by about a tenth.", "Spin–orbit coupling is left out, which can move the gradients at and beside Re. In our tests it moved some heavy elements' by next to nothing, and Bi's in Bi₂Se₃ by over half.", "The remaining notes are on the crystal's structure and ground state.", "The gap in r²SCAN is typically 20 to 30% too narrow, by our tests."], "structure": {"cell": {"a": 6.293, "c": 7.239}, "sites": [["Ba", "1a", 0, 0, 0], ["Ba", "2d", "1/3", "2/3", 0.292], ["Ca", "1b", 0, 0, 0.5], ["Re", "2d", "1/3", "2/3", 0.7604], ["N", "6i", 0.1725, 0.8275, 0.7163]], "relaxed_in": "r²SCAN", "starting_structure": "a calculated one from the Alexandria database"}, "values": {"sites": {"Ba1": {"Vzz_1e21_V_per_m2": -13.9, "asymmetry": 0.0, "isotope": "137Ba", "quadrupole_coupling_size_MHz": 79.4, "highest_NQR_line_MHz": 39.7}, "Ba2": {"Vzz_1e21_V_per_m2": 4.68, "asymmetry": 0.0, "isotope": "137Ba", "quadrupole_coupling_size_MHz": 26.7, "highest_NQR_line_MHz": 13.4}, "Ca": {"Vzz_1e21_V_per_m2": -2.58, "asymmetry": 0.0, "isotope": "43Ca", "quadrupole_coupling_size_MHz": 2.55, "highest_NQR_line_MHz": 0.546}, "Re": {"Vzz_1e21_V_per_m2": 55.7, "asymmetry": 0.0, "Vzz_axis": "along c", "isotope": "187Re", "quadrupole_coupling_size_MHz": 2614, "highest_NQR_line_MHz": 784}, "N": {"Vzz_1e21_V_per_m2": 6.0, "asymmetry": 0.52, "isotope": "14N", "quadrupole_coupling_size_MHz": 2.96, "highest_NQR_line_MHz": 2.61}}}, "ground_state": {"method": "r²SCAN", "program": "dft", "energy_above_hull_meV_per_atom": 0, "magnetic_order": "none"}, "notes_on_the_results": {"notes": ["By Löwdin's projections, Re's d orbitals hold 5.23 electrons, and dxy + dx²−y² − (dxz + dyz)/2 − dz² is −0.37, with z along the axis of Vzz. These counts move charge from anions to cations, so they compare only between sites with like neighbours, and to about 0.03 electron. A positive imbalance makes Vzz more positive, but uneven p orbitals, which aren't counted, often outweigh it."]}, "run_times": {"this_property": ["r²SCAN single point with electric field gradients (12 atoms, 144 k-points, 800 eV cutoff): 35 s on 4 vCPUs (AMD EPYC).", "r²SCAN single point (12 atoms, 144 k-points): 14 s on 4 vCPUs (AMD EPYC).", "Together these used 3.3 vCPU-minutes."]}}